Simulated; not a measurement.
{"property": "how strain changes a hop's barrier", "host": "zinc-blende BN", "formula": "BN", "defect": "an interstitial As", "symbol": "As_i", "method": "Plane-wave PAW DFT, in a supercell of 256 sites with one k-point away from Γ, Gaussian smearing of 0.01 eV and no symmetry, at 0 K and without vibrations, dispersion or spin–orbit coupling. The starts are the lowest form and the highest saddle of the lowest path for long-range travel that a search with elastic bands had found in r²SCAN, without strain and with an older build. r²SCAN relaxed the atoms to 0.005 eV/Å without strain, and to 0.01 at each strain of the series. The saddle, to twice those forces, came from a minimum-mode search that tested its curvature and order once but not its ends, and was mostly followed by relaxations across that mode and our own Newton steps along it. HSE06 and PBEsol each moved the atoms again, without strain. Each method has its own lattice and elastic constants, and its cutoff's middle is 570 eV in r²SCAN, 510 eV in HSE06 and 510 eV in PBEsol. Each relaxed cell was searched for lower electronic states. A strained one starts from the unstrained structure and magnetic order, so another form may come lower under strain. Dipoles come from the stress less the perfect supercell's, averaged over the defect's own symmetry. Charged formation energies have Kumagai and Oba's correction, with r²SCAN's static permittivity and its slope in the strain. Their dipoles take the band edge's own slope, in place of the program's estimated offset. A barrier is a plain difference of energies.", "known_error": "This kind missed its check against measurements. The main methods missed five measured migration volumes, all small, by 93% of their mean size on average. Only one was in a host with a gap, germanium, where r²SCAN has the right sign but over twice the size. No saddle's anisotropy was checked. A migration volume can depend on the supercell's size, mostly in oxides and Ge. In r²SCAN a larger supercell changed 13 of 77 migration volumes by over 10% and 0.5 Å³, with a median of 19% among those. Ten of them were among the 32 in oxides, and two among the five in Ge.", "definitions": "Strain and stress are positive in tension. The conventional cell's a lies along x and its b in the plane of x and y, and tensors are listed as xx, yy, zz, yz, xz and xy. The elastic dipole is minus the formation energy's slope in the strain, with the atoms' chemical potentials fixed. The relaxation volume is that energy's slope in the pressure, where 1 Å³ is 6.24 meV/GPa. It's the crystal's change of volume at a fixed number of sites. An atom's listed neighbours are only its nearest, and may leave out bonds that are over about a tenth longer. A charged defect's values depend on where its electrons go, and have the Fermi level tied to the valence band's top unless they name the conduction band. Where a strain splits either edge, dipoles and slopes take its mean. The barrier is the saddle's energy over the lowest form's, which needn't lie beside it, and leaves out the defect's formation. The migration dipole is the saddle's less the mean over the lowest form's orientations, and a positive migration volume means that pressure raises the barrier. Under biaxial strain the crystal is a film on the named plane with a free face, and under uniaxial stress a bar along the named direction with free sides, both by linear elasticity. Slopes are for the printed orientation under each equivalent plane or direction. The series takes at each sign the one that lowers the energy most, as if the defect could turn, and does so for the form and the saddle separately, so it gives the easiest copy of this hop, which needn't be enough for long-range travel. The barrier's slopes hold only while a strain splits the lowest form's orientations by less than kT.", "notes": ["In its lowest form the added As has taken a site of N, and the lattice nearby has made room for the N that it ousted.", "Another saddle on the path lay within 0.15 eV of this one, and could become the highest under strain.", "This charge needn't be the stable one at a given Fermi level."], "host_crystal": {"space_group": "F-43m", "a_b_c_Å": {"r²SCAN": [3.61, 3.61, 3.61], "HSE06": [3.596, 3.596, 3.596], "PBEsol": [3.606, 3.606, 3.606]}, "volume_per_atom_Å3": {"r²SCAN": 5.88, "HSE06": 5.81, "PBEsol": 5.86}, "bulk_modulus_GPa": {"r²SCAN": 390, "HSE06": 404, "PBEsol": 386}, "elastic_constants_in_r²SCAN_GPa": {"C11": 823, "C12": 174, "C44": 467}, "band_gap_eV": {"r²SCAN": 5.0, "HSE06": 5.8, "PBEsol": 4.29}, "gap_under_pressure_meV_per_GPa": {"r²SCAN": 3.3, "HSE06": 3.3, "PBEsol": 2.7}}, "lowest_form": {"charge": -1, "net_spin_μB": 0, "structure_in_r²SCAN": {"point_group_within_0.04_Å": "m", "in_words": "One As has 4 B at 1.84 to 1.86 Å, and lies on a site of N, which in the perfect crystal has 4 neighbours at a mean 1.56 Å. One N has 1 N at 1.31 Å and 2 B at 1.41 Å, and lies 0.66 Å from a site of N, which in the perfect crystal has 4 neighbours at a mean 1.56 Å. One N has 1 N at 1.31 Å and 2 B at 1.37 to 1.39 Å, and lies 0.66 Å from a site of N, which in the perfect crystal has 4 neighbours at a mean 1.56 Å. The host's other largest moves are B by 0.45 Å.", "nearest_atoms_Å": ["N -0.50 -0.65 -0.50", "N -0.64 0.65 -0.64", "As 1.14 0.01 1.14", "B -1.55 1.11 -1.55", "B 0.22 1.32 0.22", "B 0.37 -1.13 -1.49", "B -1.49 -1.13 0.37", "B 0.17 -1.07 2.26", "B 2.26 -1.07 0.17", "B 2.24 1.02 2.24"]}, "Bader_charges_and_volumes_in_r²SCAN": "As -0.66 e and 13.4 Å³; N -1.57 e and 7.8 Å³; N -1.58 e and 7.8 Å³; the perfect host's B +2.26 e and 1.5 Å³; the perfect host's N -2.26 e and 10.3 Å³", "elastic_dipole_eV": {"r²SCAN": [49.1, 81.9, 49.1, -3.3, -2.4, -3.3], "HSE06": [49.6, 82.2, 49.6, -3.3, -2.2, -3.3], "PBEsol": [46.9, 78.1, 46.9, -3.2, -2.1, -3.2]}, "relaxation_volume_Å3": {"r²SCAN": 24.6, "HSE06": 24.0, "PBEsol": 23.8}, "relaxation_volume_with_the_Fermi_level_at_the_conduction_band_Å3": {"r²SCAN": 24.1, "HSE06": 23.4, "PBEsol": 23.3}}, "saddle": {"charge": -1, "net_spin_μB": 0, "structure_in_r²SCAN": {"point_group_within_0.04_Å": "1", "in_words": "One As lies between the sites, with 1 B at 1.70 Å, 2 N at 1.77 to 1.80 Å, 1 B at 1.93 Å and 1 B at 2.20 Å. One B lies between the sites, with 2 N at 1.48 to 1.53 Å, 1 As at 1.70 Å and 1 B at 1.71 Å. A site of B, which in the perfect crystal has 4 neighbours at a mean 1.56 Å, is empty, with 3 N at 1.83 to 1.96 Å and 1 N at 2.15 Å from its middle. The host's other largest moves are N by 0.64 Å, B by 0.63 Å, N by 0.40 Å and N by 0.33 Å.", "nearest_atoms_Å": ["B 0.83 -0.23 -0.09", "As -0.82 0.16 -0.10", "N 1.14 -0.94 1.18", "N 1.20 1.07 -0.81", "B 0.36 -1.42 -1.22", "N -1.18 1.17 1.31", "N -1.10 -1.40 -0.94", "B -1.92 0.19 -1.69", "B -1.96 2.01 0.23"]}, "Bader_charges_and_volumes_in_r²SCAN": "As +0.36 e and 10.2 Å³; B +1.20 e and 3.1 Å³", "elastic_dipole_eV": {"r²SCAN": [80.1, 56.4, 44.5, 4.5, 2.1, -4.9], "HSE06": [80.2, 57.1, 45.0, 3.4, 1.4, -5.1], "PBEsol": [76.7, 53.4, 42.3, 5.6, 2.6, -4.9]}, "relaxation_volume_Å3": {"r²SCAN": 24.8, "HSE06": 24.1, "PBEsol": 23.8}, "relaxation_volume_with_the_Fermi_level_at_the_conduction_band_Å3": {"r²SCAN": 24.2, "HSE06": 23.6, "PBEsol": 23.4}}, "hop": {"largest_moves_between_its_ends": "N by (-0.4, 1.0, 0.6) Å and As by (0.6, 0.8, 0.0) Å", "barrier_eV": {"r²SCAN": 6.71, "HSE06": 6.9, "PBEsol": 6.11}, "migration_dipole_eV": {"r²SCAN": [20.1, -3.6, -15.4, 4.5, 2.1, -4.9], "HSE06": [19.9, -3.2, -15.4, 3.4, 1.4, -5.1], "PBEsol": [19.4, -3.8, -15.0, 5.6, 2.6, -4.9]}, "migration_volume_Å3": {"r²SCAN": 0.2, "HSE06": 0.2, "PBEsol": 0.1}, "slopes_of_the_barrier": {"meV_per_%_of_biaxial_strain": {"(0 0 1)": {"r²SCAN": -231, "HSE06": -234, "PBEsol": -224}, "(0 1 0)": {"r²SCAN": -63, "HSE06": -59, "PBEsol": -62}, "(1 0 0)": {"r²SCAN": 275, "HSE06": 274, "PBEsol": 277}}, "meV_per_%_of_strain_under_uniaxial_stress": {"[1 1 0]": {"r²SCAN": -67, "HSE06": -67, "PBEsol": -65}, "[1 -1 0]": {"r²SCAN": -165, "HSE06": -169, "PBEsol": -162}, "[1 0 -1]": {"r²SCAN": -11, "HSE06": -16, "PBEsol": -6}, "[0 1 1]": {"r²SCAN": 94, "HSE06": 104, "PBEsol": 85}, "[0 1 -1]": {"r²SCAN": 183, "HSE06": 172, "PBEsol": 195}, "[1 0 1]": {"r²SCAN": -52, "HSE06": -44, "PBEsol": -57}}}, "classical_rates_with_an_assumed_prefactor_of_1e13_per_s": {"at_400_°C": {"log10_of_hops_per_s": {"r²SCAN": -37.2, "HSE06": -38.6, "PBEsol": -32.8}, "factor_at_1_GPa_of_pressure": {"r²SCAN": 0.98, "HSE06": 0.98, "PBEsol": 0.99}, "range_of_the_methods_in_decades": 5.9}}}, "agreement_of_the_methods": "Each of the defect's volumes and slopes has 3 methods. Of the 13 that aren't close to zero, they agree on every sign, and their range is a median 4% of the largest size.", "series_in_r²SCAN": {"hydrostatic_pressure": {"volume_change_%": [-1.5, 0.0, 1.5], "pressure_GPa": [6.04, 0.0, -5.69], "lowest_form": {"mean_distance_from_As_to_its_4_nearest_B_Å": [1.837, 1.845, 1.853]}, "saddle": {"mean_distance_from_As_to_its_1_nearest_B_Å": [1.696, 1.701, 1.707]}, "barrier_eV": [6.715, 6.71, 6.703]}, "biaxial_strain_on_(0 0 1)_unless_another_is_named": {"strain_%": [-2.0, -1.0, 0.0, 1.0, 2.0], "stress_GPa": [-19.91, -9.59, 0.0, 8.9, 17.17], "volume_change_per_unit_strain": 1.58, "lowest_form": {"plane": ["(0 1 0)", "(0 1 0)", null, "(0 0 1)", "(0 0 1)"], "mean_distance_from_As_to_its_4_nearest_B_Å": [1.829, 1.837, 1.845, 1.854, 1.862]}, "saddle": {"plane": ["(1 0 0)", "(1 0 0)", null, "(0 0 1)", "(0 0 1)"], "mean_distance_from_As_to_its_1_nearest_B_Å": [1.695, 1.698, 1.701, 1.707, 1.714]}, "barrier_eV": [6.77, 6.744, 6.71, 6.636, 6.564]}, "uniaxial_stress_along_[1 1 0]_unless_another_is_named": {"strain_%": [-1.0, 0.0, 1.0], "stress_GPa": [-9.6, 0.0, 8.99], "volume_change_per_unit_strain": 0.79, "lowest_form": {"direction": ["[1 0 1]", null, "[1 -1 0]"], "mean_distance_from_As_to_its_4_nearest_B_Å": [1.841, 1.845, 1.85]}, "saddle": {"direction": ["[0 1 -1]", null, "[1 -1 0]"], "mean_distance_from_As_to_its_1_nearest_B_Å": [1.703, 1.701, 1.707]}, "barrier_eV": [6.693, 6.71, 6.653]}}, "run_times": ["r²SCAN relaxation and search for lower states of the perfect supercell, in the DFT code (256 atoms): 100 s on 8 vCPUs (AMD EPYC).", "r²SCAN relaxation and search for lower states, in the DFT code (257 atoms): 188 s on 8 vCPUs (Intel Xeon).", "r²SCAN relaxations and searches for lower states under strain of the perfect supercell, in the DFT code, 7 runs (256 atoms): 153 to 431 s each on 8 vCPUs (AMD EPYC).", "r²SCAN relaxations and searches for lower states under strain, in the DFT code (257 atoms): 1,828 s on 8 vCPUs (Intel Xeon).", "r²SCAN saddle search and search for lower states, in the DFT code (257 atoms): 1,381 s on 8 vCPUs (Intel Xeon).", "r²SCAN saddle searches and searches for lower states under strain, in the DFT code (257 atoms): 1,719 s on 8 vCPUs (Intel Xeon).", "HSE06 relaxation and search for lower states of the perfect supercell, in the DFT code (256 atoms): 29 s on one H200.", "HSE06 relaxation and search for lower states, in the DFT code (257 atoms): 30 s on one H100.", "HSE06 saddle search and search for lower states, in the DFT code (257 atoms): 45 s on one H100.", "PBEsol relaxation and search for lower states of the perfect supercell, in the DFT code (256 atoms): 63 s on 8 vCPUs (AMD EPYC).", "PBEsol relaxation and search for lower states, in the DFT code (257 atoms): 105 s on 8 vCPUs (Intel Xeon).", "PBEsol saddle search and search for lower states, in the DFT code (257 atoms): 151 s on 8 vCPUs (Intel Xeon)."]}